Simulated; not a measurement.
{"formula": "Zr3RhCu2", "space_group": "Cmmm", "property": "optical response and colour of a metal", "method": {"name": "r²SCAN", "program": "dft", "known_error": "In our tests on 21 metals, its reflectance near 633 nm missed the measured one by 4 percentage points in the median, but by 19 to 28 in copper, TiN and AuAl₂, and in an earlier test by 38 in VN."}, "notes": ["The spectrum is that of independent particles, without local fields or spin–orbit coupling. The free electrons' damping isn't calculated, but taken as 0.1 eV. The transitions between bands are smeared by 0.1 eV, and their lifetimes, which would smooth peaks and dips, are left out.", "A reflectance is a flat surface's at normal incidence, and the colour is that of its mirror reflection in daylight. They and ε are means over polarisations. The film is free-standing and has that mean ε, and the sunlight is AM1.5G. The sphere is far smaller than the wavelength, and a value for a range is a mean over photon energy. The dip is the lowest clear local minimum from 390 to 750 nm, and its place is only rough.", "r²SCAN puts the filled d bands of Cu too high, so any transitions from them begin too low, in a true metal by some tenths of an eV.", "The lowest plasmon is taken as the first energy at which ε₁ rises through zero with an ε₂ under 2, or under 5 if that zero is sharp. The strongest peak of energy loss can lie far higher. Over 8 eV ε₁ often grazes zero, so the plasmon can be many eV wide, and another zero could have counted. Its energy hasn't been tested against measurement."], "values": {"unscreened_plasma_energy_of_free_electrons_eV": 4.25, "least_unscreened_plasma_energy_over_polarisations_eV": 3.42, "polarisation_of_plasmon_and_onset": "along c", "lowest_plasmon_eV": 13.32, "interband_onset_eV": null, "reflectance_percent": {"450 nm": 37, "550 nm": 55, "633 nm": 63, "650 nm": 64}, "permittivity_at_633_nm": {"ε1": -8.8, "ε2": 15}, "dip_in_reflectance": {"wavelength_nm": 420, "reflectance_percent": 35}, "interband_ε2": {"0.5 eV": 72, "0.75 eV": 72, "1 eV": 52, "1.25 eV": 34, "1.5 eV": 23, "2 eV": 14, "3 eV": 8.9, "5 eV": 11}, "plasmonic_quality_−ε1/ε2_at_633_nm": 0.6, "colour_CIELAB": {"L*": 79, "a*": 1, "b*": 18, "C*": 18}, "sunlight_absorbed_by_an_opaque_piece_percent": 37, "daylight_through_a_10_nm_film_percent": 36, "width_of_hyperbolic_range_eV": 0.0, "absorption_of_a_small_sphere_in_water_um2_per_um3": {"400 to 700 nm": 22, "700 to 1350 nm": 4.4}, "mean_interband_ε2_from_800_to_2500_nm": 49}, "structure": {"cell": {"a": 4.58, "b": 13.706, "c": 3.327}, "sites": [["Zr", "2a", 0, 0, 0], ["Zr", "4i", 0, 0.3351, 0], ["Rh", "2c", 0.5, 0, 0.5], ["Cu", "4j", 0, 0.1726, 0.5]], "relaxed_in": "r²SCAN", "starting_structure": "a calculated one from the Alexandria database"}, "ground_state": {"method": "r²SCAN", "program": "dft", "energy_above_hull_meV_per_atom": 57, "magnetic_order": "none"}, "notes_on_the_results": {"notes": ["The free electrons' plasma energy is 4.25 eV (4.4 along a, 3.4 along b and 4.8 along c). The plasmon is given for light polarised along c, where the crystal conducts best. That polarisation's ε₁ first rises through zero at 2.62 eV, but with an ε₂ of 7.9 that is too damped to count as a plasmon. The lowest zero that is sharp, or has little loss, is the plasmon at 13.32 eV.", "Up to 8 eV, the mean ε₂ of the transitions between bands has a local peak of 13 at 4.4 eV. For light polarised along c, the ε₂ of the transitions between bands is already over 1 at 0.3 eV, the lowest energy that is looked at, so no onset is given. A clear window, in which it stays under 1 just above the plasmon, is looked for only where the plasmon lies under 5 eV.", "At 633 nm, depending on the polarisation, it reflects 64% along a, 66% along b and 59% along c, a contrast of 7 points.", "Between 0.5 and 5 eV, a small sphere of it in water absorbs with its most prominent peak at 2.60 eV, where its cross-section for each volume is 30 μm² per μm³ and ε is −0.33 + 7.9i for the polarisation that absorbs most. By 5 eV that cross-section has risen further, to 47. The sphere's plasmon needs ε₁ near −3.5 and a small ε₂.", "From 0.44 eV to 0.77 eV, ε₁ is negative for one polarisation and positive for another, and that is the widest of several such stretches. But to count as hyperbolic it has to be larger in size than ε₂ in both, and no such range is 0.05 eV wide. Within that stretch it comes nearest at 0.64 eV, where ε is −9.6 + 76i along a, 19 + 89i along b and −53 + 55i along c."]}, "run_times": {"this_property": ["r²SCAN single point with independent-particle optics (6 atoms, 560 k-points, 140-point k-mesh for the optics, 100 bands, k·p interpolation between the k-points): 63 s on 4 vCPUs (AMD EPYC)."]}}